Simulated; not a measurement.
{"formula": "Mn(BH4)2", "space_group": "I4_1/acd", "property": "band gap", "method": {"name": "HSE06, without phonons or spin–orbit coupling", "program": "dft"}, "notes": ["HSE06's band edges were sought on its k-mesh, at points where the ground state's bands lie at or near their edges, and where its own levels pointed to a narrower gap. So a place that symmetry doesn't fix is usually taken from those bands, and is only rough.", "Excitations within a partly filled d shell can absorb light far below this gap.", "Coordinates of k are in the reciprocal axes of the conventional cell.", "The remaining notes are on the crystal's structure and ground state.", "The measured crystal that matches it was made under high pressure, and may be only metastable at normal pressure.", "r²SCAN can choose the wrong magnetic order, or give one to a crystal that really has none."], "caution": "The crystal's structure or ground state is in some doubt; see the notes after the results.", "structure": {"origin_choice": 2, "cell": {"a": 7.534, "c": 12.436}, "sites": [["Mn", "8b", 0, 0.25, 0.125], ["B", "16e", 0.0352, 0, 0.25], ["H", "32g", 0.0611, 0.0038, 0.8294], ["H", "32g", 0.1197, 0.1184, 0.9954]], "relaxed_in": "r²SCAN", "starting_structure": "a measured one from the Crystallography Open Database"}, "values": {"band_gap_eV": 5.34, "gap_type": "indirect, but nearly direct", "valence_top_at": "Γ", "conduction_bottom_at": "near k = (0.11, 0.11, 0)", "least_direct_gap_eV": 5.35, "least_direct_gap_at": "Γ"}, "ground_state": {"method": "r²SCAN", "program": "dft", "energy_above_hull_meV_per_atom": 2, "band_gap_eV": 3.52, "magnetic_order": "antiferromagnetic"}, "notes_on_the_results": {"notes": ["At their nearest, the two edges' k-points lie 0.13 Å⁻¹ apart.", "The remaining notes are on the crystal's structure and ground state.", "Its volume ends 6% smaller than in the measured structure from which it began, which is beyond the usual error."], "on_the_method": {"known_error": "We have no test on such salts of divalent manganese, and in our tests on ten ionic halides without moments, to which it gave 4 to 6 eV, HSE06 was 1.1 to 2.6 eV narrower than the measured band gap."}}, "run_times": {"this_property": ["HSE06 single point with band energies (44 atoms, 16 k-points, bands at 4 k-points, spin-polarised): 48 s on 16 vCPUs (AMD EPYC)."]}}